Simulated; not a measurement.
{"formula": "CoPt4", "space_group": "R-3m", "property": "relaxed structure and formation energy", "method": {"name": "r²SCAN", "program": "our DFT code", "known_error": "On magnetic metals in our tests, it missed measured formation enthalpies by 0.08 eV per atom and volumes by 2% on average. Its competing phases and elements may have used any of our builds. Put on one zero, their energies agreed within 0.13 meV per atom in nine of ten, but about one magnetic run in fifty ended in another state."}, "notes": ["A learned potential took the relaxation's first steps, and DFT finished it. No distortion of lower symmetry was looked for, except any that an order of spins or orbitals brings, so the crystal may be unstable against one.", "The values with spin–orbit coupling rest on a further run, with no atom moved and the spins started along c. All the others leave it out. In our tests on six compounds, our DFT code and VASP differed by 0.01 eV per atom on average in the coupling's effect on the formation energy.", "The hull is built from a list of measured and predicted phases of these elements, in the same method. Most of those were relaxed by a learned potential and then loosely by DFT, which in a few left the potential's cell as it was.", "In our tests the cohesive energies of 22 transition metals missed by 0.4 eV per atom on average, and a compound carries its elements' errors in proportion.", "The states at the Fermi level are averaged over about 0.1 eV.", "A label such as Pt1 counts that element's sites, in the structure's order.", "The formation energy is relative to ferromagnetic fcc Co (lower in r²SCAN than its usual form) and fcc Pt.", "r²SCAN puts the magnetic metals Cr, Fe and Co too low in energy beside many of their compounds, so one that has been made can seem unstable, most of all where that element is among its competing phases. In our tests, the formation energies of CoSb, Co₂P, Zr₂Co, HfCo₂, FeGe, FeSi and Cr₃Si lay about 0.1 to 0.2 eV per atom above measured ones, but those of Pt's alloys with Cr or Fe (CrPt₃, FePt, FePt₃ and Fe₃Pt) lay about as far below.", "r²SCAN can give a metal moments that are too large, or that the real one lacks, and can choose the wrong order."], "caution": "Some of these results are doubtful; see the notes after them.", "structure": {"cell": {"a": 2.734, "c": 33.827}, "sites": [["Co", "3a", 0, 0, 0], ["Pt", "6c", 0, 0, 0.2015], ["Pt", "6c", 0, 0, 0.3945]], "relaxed_in": "r²SCAN", "before_relaxation": {"source": "a calculated one from the Alexandria database", "space_group": "R-3m", "cell": {"a": 2.762, "c": 33.867}, "sites": [["Co", "3a", 0, 0, 0], ["Pt", "6c", 0, 0, 0.2016], ["Pt", "6c", 0, 0, 0.3946]]}}, "values": {"formation_energy_eV_per_atom": -0.06, "energy_above_hull_meV_per_atom": 54, "cohesive_energy_eV_per_atom": 5.55, "band_gap_eV": 0.0, "states_at_fermi_level_per_eV_per_atom": 1.14, "unenhanced_sommerfeld_coefficient_mJ_per_K2_per_mol_of_atoms": 2.7, "density_g_per_cm3": 19.09, "volume_Å3_per_atom": 14.6, "magnetic_order": "antiferromagnetic", "kind_of_order_is_decided_in_this_method": false, "net_moment_μB_per_formula_unit": 0.0, "formation_energy_with_spin_orbit_eV_per_atom": -0.047, "band_gap_with_spin_orbit_eV": 0.0, "states_at_fermi_level_with_spin_orbit_per_eV_per_atom": 1.16, "dimensions_of_bonding": 3, "is_polar": false, "nearest_neighbours_Å": {"Co–Pt": 2.6, "Pt–Pt": 2.73}, "neighbours": {"Co": "6 Pt at 2.60 Å and 6 Co at 2.73 Å [cuboctahedron]", "Pt1": "12 Pt (6 at 2.73, 3 at 2.84 and 3 at 2.86 Å) [cuboctahedron]", "Pt2": "3 Co at 2.60 Å and 9 Pt (6 at 2.73 and 3 at 2.86 Å) [cuboctahedron]"}, "lowest_mixture_of_other_formulas": [{"formula": "Co2Pt7", "space_group": "Fmmm", "share_of_atoms": 0.8, "formation_energy_eV_per_atom": -0.123, "structure_is_by_analogy": true}, {"formula": "CoPt8", "space_group": "I4/mmm", "share_of_atoms": 0.2, "formation_energy_eV_per_atom": -0.078, "structure_is_from": "OQMD"}], "energy_above_that_mixture_meV_per_atom": 54}, "notes_on_the_results": {"notes": ["Another structure of this formula, one from Alexandria in space group I4/mmm, lies 21 meV per atom below the crystal. That structure has a formation energy of −0.081 eV per atom and 14.6 Å³ per atom, and is listed with 5 atoms in its primitive cell. On its own mesh of k-points, that structure's gap is zero in r²SCAN.", "The magnetic order is undecided, since the lowest states are too close to rank with confidence."]}, "run_times": {"relaxation_and_ground_state": ["The learned potential PET-OMat, first guess at the structure, which DFT may not use (5 atoms): 7 s on 4 vCPUs (AMD EPYC).", "Our DFT code, r²SCAN single point, 10 runs: from 7 s (5 atoms, 675 k-points, light settings) to 34 s (5 atoms, 1,568 k-points, spin-polarised) on 4 vCPUs (AMD EPYC), summing to 2.6 min.", "Our DFT code, r²SCAN single point, 8 runs (spin-polarised): from 13 s (10 atoms, 784 k-points) to 82 s (20 atoms, 400 k-points, light settings) on 16 vCPUs (AMD EPYC), summing to 4.9 min.", "Our DFT code, r²SCAN relaxation, 4 runs (spin-polarised): from 9 s (5 atoms, 675 k-points, 6 steps) to 27 s (10 atoms, 320 k-points, 5 steps) on 16 vCPUs (AMD EPYC), summing to 72 s.", "Our DFT code, r²SCAN single point with band energies (10 atoms, 784 k-points, bands at 151 k-points, spin-polarised): 27 s on 16 vCPUs (AMD EPYC).", "Our DFT code, r²SCAN single point with density of states (10 atoms, 121 k-points, 968-point k-mesh for the density of states, spin-polarised): 17 s on 16 vCPUs (AMD EPYC).", "Our DFT code, r²SCAN+SOC single point with density of states (10 atoms, 121 k-points, 968-point k-mesh for the density of states): 33 s on 16 vCPUs (AMD EPYC).", "Together these used 2.2 vCPU-hours."]}}